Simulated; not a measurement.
{"formula": "AcZnSbO5", "space_group": "C2/c", "property": "Mössbauer parameters", "of": {"nucleus": "121Sb"}, "method": {"name": "r²SCAN", "program": "dft", "known_error": "In our tests its isomer shifts missed 16 measured ones by 0.5 mm/s on average, and its quadrupole couplings missed 83 measured ones of various elements, three of them Sb's, by 10% in the median."}, "notes": ["The parameters are for atoms at rest. Velocities are for the γ ray of 37.13 keV. The coupling is eQVzz, for the ground level's tabulated quadrupole moment Q of −543 mb (Stone, IAEA, INDC(NDS)-0833, 2021).", "The isomer shift is against InSb, from the density at the nucleus by a straight line that is fitted to the measured shifts of 16 sites. In our tests that line put InSb itself at +0.47 mm/s, and not at zero. How well it ranks similar crystals hasn't been tested.", "Spin–orbit coupling is left out, which can move the gradients at and beside Sb. In our tests it moved some heavy elements' by next to nothing, and Bi's in Bi₂Se₃ by over half.", "The remaining notes are on the crystal's structure and ground state.", "The gap in r²SCAN is typically 20 to 30% too narrow, by our tests."], "values": {"sites": {"Sb": {"isomer_shift_mm_per_s": 8.27, "quadrupole_coupling_mm_per_s": -1.47, "Vzz_1e21_V_per_m2": 3.36, "asymmetry": 0.62, "Vzz_axis": "at 23° to its shortest bond (to O)"}}}, "structure": {"cell": {"a": 6.713, "b": 9.56, "c": 7.382, "beta": 110.17}, "sites": [["Zn", "4e", 0, 0.3134, 0.25], ["Ac", "4e", 0, 0.6614, 0.25], ["Sb", "4a", 0, 0, 0], ["O", "4e", 0, 0.9296, 0.25], ["O", "8f", 0.0986, 0.1932, 0.0875], ["O", "8f", 0.1959, 0.4445, 0.4344]], "relaxed_in": "r²SCAN", "starting_structure": "a calculated one from the Alexandria database"}, "ground_state": {"method": "r²SCAN", "program": "dft", "energy_above_hull_meV_per_atom": 6, "magnetic_order": "none"}, "notes_on_the_results": {"notes": ["By Löwdin's projections, Sb's valence shell holds 0.96 s and 1.75 p electrons, of which the p orbital along the axis of Vzz holds 0.58 electrons, and the two across it 0.58 each on average. These counts move charge from anions to cations, so they compare only between sites with like neighbours, and to about 0.03 electron. In our tests an imbalance of under 0.2 electron followed the gradient poorly. In a few test crystals an s electron was worth about −19 mm/s of shift, and a p electron +1."]}, "run_times": {"this_property": ["r²SCAN single point with electric field gradients (16 atoms, 180 k-points): 17 s on 16 vCPUs (Intel Xeon).", "r²SCAN single point (16 atoms, 180 k-points): 9 s on 16 vCPUs (AMD EPYC).", "Together these used 6.9 vCPU-minutes."]}}